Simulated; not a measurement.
{"formula": "Ti3Sn7O20", "space_group": "Cmmm", "property": "point defect", "of": {"defect": "Ti on Sn's site", "site": ["Sn", "2c", 0.5, 0, 0.5]}, "method": {"name": "r²SCAN supercell at one k-point, searched from several starting structures in PBEsol, corrected for its size, and set against HSE06's band edges", "program": "VASP 6.6.1, with our DFT code for the band edges and the permittivity, and pydefect 0.10.1 for the correction", "known_error": "This sort of defect wasn't checked systematically, but donors' levels deeper than 0.1 eV were 0.4 eV from measured ones on average, and anion vacancies' 0.6 eV; formation energies were 0.5 eV off for Schottky and Frenkel pairs, nearly all in halides, and a like calculation of neutral oxygen vacancies was 0.8 eV off."}, "notes": ["Where Ti has a partly filled d or f shell, its levels are less sure, since r²SCAN misplaces such a shell.", "O₂ is taken as no richer than at 1000 K and 1 bar, and all else is at 0 K.", "An electron that might trap itself beside it wasn't sought. Only the nearest neighbours are listed, so longer bonds may be left out. In such a compound of Ti, HSE06's gap may be too wide as well as too narrow, and the levels' depths err with it. The edges' error also passes into the formation energies of charged states, and of those with a shallow or localised carrier.", "The remaining notes are on the crystal's structure and ground state.", "The gap in r²SCAN is typically 20 to 30% too narrow, by our tests."], "caution": "Some of these results are doubtful; see the notes after them.", "values": {"host_band_gap_eV": 3.7, "stable_charges": [0], "transition_levels": [], "formation_energy_with_fermi_level_at_valence_band_top_eV": {"0": 0.03}, "formation_energy_with_fermi_level_in_mid_gap_eV": 0.03, "growth_for_these_energies": {"favours_the_defect": "most", "chemical_potentials_from_elements_at_0_K_eV": {"Ti": -4.37, "Sn": 0.0}, "in_equilibrium_with": ["the phases into which the crystal would decompose, in its place", "solid SnO₂ from the Materials Project", "solid TiO₂ from the Materials Project"]}}, "structure": {"cell": {"a": 6.657, "b": 6.662, "c": 15.678}, "sites": [["Ti", "2a", 0, 0, 0], ["Ti", "4l", 0, 0.5, 0.2995], ["Sn", "2c", 0.5, 0, 0.5], ["Sn", "4k", 0, 0, 0.1993], ["Sn", "4k", 0, 0, 0.3975], ["Sn", "4l", 0, 0.5, 0.0995], ["O", "4h", 0.1942, 0, 0.5], ["O", "4i", 0, 0.2972, 0], ["O", "8n", 0, 0.3088, 0.2032], ["O", "8n", 0, 0.3092, 0.3955], ["O", "8o", 0.1912, 0, 0.0959], ["O", "8o", 0.2029, 0, 0.2987]], "relaxed_in": "r²SCAN", "starting_structure": "a calculated one from the Materials Project"}, "ground_state": {"method": "r²SCAN", "program": "our DFT code", "energy_above_hull_meV_per_atom": 30, "magnetic_order": "none"}, "notes_on_the_results": {"notes": ["Charges from +2 to −2 were calculated, in a supercell of 120 atoms whose images lie 9.4 Å apart. There, at one mean-value k-point, away from Γ, VASP relaxed 17 defect structures with PBEsol, and then, with r²SCAN, the best at each charge that the defect held. A relaxation stops, often at its first step in the second functional, once it is predicted to gain under 4 meV more in the first or 8 meV in the second, and that gain is counted. One that runs out of steps may have up to 50 meV left. The size correction (after Kumagai and Oba) uses a static permittivity of 20 to 23 by axis. Of three sites it is on the one that is lowest at a charge of 0, by 0.11 and 0.12 eV in PBEsol. Its other charges were started only there, and on another site its levels may differ. Of the four sites that Sn has, only three were calculated.", "Aligned by the mean electrostatic potential, HSE06's valence-band top lies 0.82 eV below r²SCAN's, and its conduction-band bottom 0.52 eV above r²SCAN's, whose gap is 2.37 eV with the supercell's settings. These values leave out spin–orbit coupling, which hardly changes the ground state's gap. Unless it is said below, a deep level stays put while those edges move, so its depth changes by that edge's shift.", "At a charge of 0, it has 6 O at 1.98 to 2.00 Å, where Sn had 6 O at 2.04 to 2.07 Å. At a charge of +1 the defect has the localised hole. 72% of its orbital is on one O. The O's 2 bonds to Ti, of 1.98 Å, lengthen by 0.19 Å, and its bond to Sn, of 2.08 Å, lengthens by 0.02 Å.", "These energies put the crystal 30 meV per atom above its competing phases of other formulas, which is within the functional's error, so it is taken as level with them, which narrows the chemical potentials' range or fixes them.", "The following capture's numbers are only for information, and aren't settled, since the energy of one of its two charges isn't. At a charge of +1 the defect can capture an electron from the conduction-band bottom, which frees 3.52 eV. The atoms then move, by 2.2 amu^½ Å in mass-weighted distance, and give 1.08 eV to phonons, so the emission peaks at 2.45 eV. Of that relaxation, 0.25 eV is the correction for the cell's size, mostly for the ions' polarisation beyond it. The motion and its forces are only those within the cell. By the forces that set off that motion, the phonons' mean energy is 59 meV, and so the Huang–Rhys factor is 18. That makes the band 0.59 eV wide at half its height in the cold, and 0.66 eV at 300 K. The two states' parabolas cross 1.4 eV up, which is the classical barrier to capture without light. Any error in HSE06's gap passes into these energies.", "A hole traps itself beside it by 0.18 eV, and in the perfect crystal by 0.29 eV, so the defect hardly binds it, and the energy and levels at a charge of +1 aren't counted.", "These numbers aren't settled, and are only for information. With the Fermi level at the valence-band top, the formation energy came out at −0.15 eV at a charge of +1. A localised carrier's energy is from an orbital of the distorted cell without it, and moves with its band edge from r²SCAN to HSE06. Counted from the valence-band top, the runs put the level (+1/0) at 0.18 eV."]}, "run_times": {"this_property": ["Our DFT code, r²SCAN single point (30 atoms, 32 k-points): 15 s on 4 vCPUs (Intel Xeon 6975P-C).", "Our DFT code, HSE06 single point with band energies (30 atoms, 36 k-points, bands at 2 k-points): 78 s on 16 vCPUs (AMD EPYC 9R45).", "Our DFT code, r²SCAN single point with band energies (30 atoms, 50 k-points, bands at 4 k-points): 11 s on 4 vCPUs (AMD EPYC 9R45).", "Our DFT code, r²SCAN DFPT Γ-point phonons, permittivity and Born charges with their ground state (30 atoms, 50 k-points, further k-points of its own for the field's response): 5.3 min on 4 vCPUs (AMD EPYC 9R45).", "pydefect, finite-size charge corrections, 16 runs: 2 to 10 s each on 4 vCPUs (AMD EPYC), summing to 60 s.", "Its runs, timed or not, include those on the perfect crystal, and any on an element, but not those behind its hull of competing phases."]}}